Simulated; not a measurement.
{"formula": "Nb2Ru3Si2", "space_group": "R3m", "property": "spin–orbit splittings at the band edges", "method": {"name": "r²SCAN with spin–orbit coupling", "program": "dft", "known_error": "In our tests on 11 semiconductors with no atom heavier than tellurium, r²SCAN's split-off energies were typically 5% under the measured ones (in Carrier and Wei, arXiv:cond-mat/0403409), while its gaps are usually too narrow, and its spin splittings have had only one test against measurement (Sakano et al., arXiv:1205.3005)."}, "notes": ["The bands, and so the gap, were made self-consistent with spin–orbit coupling, with no atom moved.", "Coordinates of k are in the reciprocal axes of the conventional cell.", "The remaining notes are on the crystal's structure and ground state.", "In an intermetallic compound, boride, carbide or silicide of a transition metal, the gap in r²SCAN can be too wide as well as too narrow."], "caution": "Some of these results are doubtful; see the notes after them.", "structure": {"cell": {"a": 4.24, "c": 20.675}, "sites": [["Nb", "3a", 0, 0, 0], ["Nb", "3a", 0, 0, 0.4889], ["Ru", "3a", 0, 0, 0.1217], ["Ru", "3a", 0, 0, 0.6185], ["Ru", "3a", 0, 0, 0.871], ["Si", "3a", 0, 0, 0.2504], ["Si", "3a", 0, 0, 0.7412]], "relaxed_in": "r²SCAN", "starting_structure": "a calculated one from the Open Quantum Materials Database"}, "values": {"r²SCAN_gap_without_the_coupling_eV": 0.24, "r²SCAN_gap_with_the_coupling_eV": 0.21, "valence_top_at": "Γ", "conduction_bottom_at": "zone-boundary point k = (0, 0.5, 1)", "valence_spin_splitting_meV": 0, "valence_spin_splitting_coefficient_α_eV_Å": 0.06, "conduction_spin_splitting_meV": 0, "conduction_spin_splitting_coefficient_α_eV_Å": 0.07}, "ground_state": {"method": "r²SCAN", "program": "dft", "energy_above_hull_meV_per_atom": 45, "magnetic_order": "none"}, "notes_on_the_results": {"notes": ["r²SCAN's gap with the coupling, 0.21 eV, is well under HSE06's with spin–orbit coupling, 0.65, which can make the spin splittings many times too large.", "Without the coupling, the valence edge at Γ has three levels within 109 meV. With it, the second pair of levels there lies 48 meV lower than the first, and the third 135 meV lower. The closest fit to one threefold level has a split-off energy of 59 meV, with the reverse of the coupling's sign in p orbitals. That doesn't count as a value, since unrelated levels can fit an energy so far under their spread by chance.", "Without the coupling, the conduction edge isn't a threefold level that lies clear of the other bands, so it gets no split-off energy.", "Spins at the valence edge: the band's two branches lie within 1 meV of each other. Near Γ they part by 2αk, with a linear coefficient α of 0.06 eV Å along [0 0 1] and next to nothing across it. The two branches carry next to no spin.", "Spins at the conduction edge: the band's two branches lie within 1 meV of each other. Near the zone-boundary point k = (0, 0.5, 1) they part by 2αk, with a linear coefficient α of 0.07 eV Å roughly across [1 2 0] and next to nothing along it. The spins circle round the point at right angles to k, in Rashba's pattern. Their component along any one axis makes up at most 56% of their squared length, with each direction of k weighted by its splitting squared. The points that are equivalent to it, or nearly, have other axes, and over them all the share is 41%. Rashba's pattern makes up 86% of the spins' squared length, with the same weights."]}, "run_times": {"this_property": ["r²SCAN+SOC single point with band energies (7 atoms, 196 k-points, with a search for the band edges over many further k-points): 14 s on 16 vCPUs (AMD EPYC)."]}}